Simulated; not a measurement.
{"material": "amorphous AlN", "defect": "Ge in place of Al", "method": "These results are calculated by density functional theory, in the hybrid HSE06 unless a key names another functional. The film is modelled by 6 periodic cells, with no surface, which were chosen from 12 for a low energy and a wide gap. First the learned potential PET-MAD-S 1.6 quenched them from the melt at about 100 K/ps, with springs to keep hot anions from pairing. r²SCAN then aged each by keeping whichever of over 100 local disturbances lowered it, and r²SCAN+rVV10 relaxed it to zero stress. Plain r²SCAN then relaxed its atoms once more. Each site is a random Al atom of a cell. The film only relaxes about the defect, and isn't melted or annealed with it, so an impurity that was there during growth may be bonded otherwise. Our plane-wave PAW DFT code relaxed each charge at fixed volume and spin, first in r²SCAN (500 eV) from distorted starts and from the neighbouring charges' structures, and then in HSE06 (450 eV) from the best of those, at the k-point (¼, ¼, ¼), with Γ too for the band edges. Spin–orbit coupling and zero-point motion are left out. Charged cells have Kumagai and Oba's correction, and vertical levels that of Gake et al., both in our own code, with the film's dielectric constants from perturbation theory in r²SCAN, at Γ in one to three of its cells.", "known_error": "In our tests, mostly on vacancies, H and main-group guests in oxides and nitrides, a site's thermodynamic level in HSE06 moved by 0.05 eV in VASP at the same structures (root mean square), by 0.2 in a cell four times as large, and by 0.2 with 60% more starts, which moved a mean of six sites by 0.1. Most hardly moved, and a few by 1 eV or more. Those starts moved HSE06's vertical levels by 0.4 eV, and formation energies in both HSE06 and r²SCAN by 0.2, apart from two sites in Si₃N₄. Where we compared them, HSE06's gaps of such cells lay from about 1.5 eV under measured ones (SiO₂ and AlN) to about 1 over (Nb₂O₅), so whether a level near an edge is in a real film's gap isn't settled.", "check_against_measurements": "We found no measured level of an identified defect in an amorphous nitride. In HSE06, eleven vertical levels in amorphous oxides were 0.9 eV from measured absorption, photoemission and detrapping energies (root mean square), which misses our bar of 0.6, though an absorption also has the attraction that these leave out. The error in a change was 1.2 eV, against 2.1 for predicting none. HSE06's thermodynamic levels in two silicate glasses failed against redox potentials in melts: under 80% of pairs were in order, and changes were worse than predicting none. A melt compensates each charge and these cells don't, and the errors follow the defect's charge, by about 1 eV for each unit.", "definitions": "A level is the Fermi level at which two relaxed charges are equal in energy, whatever barrier lies between them. A vertical level keeps the atoms of its first charge, and has no attraction between electron and hole. Each method's edges are its own highest filled and lowest empty levels of the same cell with nothing added. They can be tail states, and they and the film's own traps can lie on the miscoordinated atoms that a fast quench leaves. U is the level at which a charge gains an electron less that at which it loses one. It is given only at sites where every carrier is on or beside the defect, and the spin on the Ge changes in both steps with no bond between anions made or broken, so its mean needn't be the difference of the mean levels. A carrier counts as spread if under about half of it lies in a sphere of 15 atoms' volume. So small a cell can't hold a shallow, hydrogen-like state. A state with no unpaired electron is spin-restricted. Each method has its own state of each charge, which is the lowest that it found, except that one with a spread carrier has to be 0.7 eV lower to count, and one with a carrier trapped elsewhere 0.5 eV. Charges that weren't tried can be lower, as the film itself can trap further carriers. A bond is any contact within 0.45 Å of the covalent radii's sum that no third atom bridges at over 80°. Formation energies have the Fermi level at the method's own valence edge, and exchange atoms with Ge and fcc Al. They leave out what the glass itself gained, where undoing the defect shows a gain. If the Ge held all the change, its formal valence would be the charge plus 3. An atom's spin or share is that in its Voronoi cell.", "charges_tried": ["+1", "0", "−1"], "site": "5 of 6", "place_angstrom": [10.3, 7.6, 4.13], "bonds_of_the_Al_that_was_there_in_r2scan": "N at 1.80, N at 1.85, N at 1.90 Å", "the_host_cells_atoms_by_number_of_bonds_in_r2scan": {"Al": {"3": 2, "4": 50, "5": 2}, "N": {"3": 3, "4": 48, "5": 3}}, "structure_before_relaxing_made_from_the_r2scan_host": {"lattice_angstrom": [[10.479, -0.015, 0.032], [-0.015, 10.631, 0.062], [0.032, 0.062, 10.522]], "positions_angstrom": {"Al1": [3.15, 1.69, 5.89], "Al2": [1.75, 6.84, 5.74], "Al3": [10.29, 4.78, 3.6], "Al4": [6.52, 10.63, 10.24], "Al5": [8.08, 7.09, 2.48], "Al6": [2.25, 2.77, 8.8], "Al7": [0.48, 4.71, 6.62], "Al8": [5.97, 8.87, 3.47], "Al9": [9.98, 8.97, 7.02], "Al10": [8.47, 1.55, 9.95], "Al11": [3.83, 9.45, 5.52], "Al12": [2.97, 8.74, 2.9], "Al13": [4.85, 1.46, 7.86], "Al14": [4.55, 6.6, 1.9], "Al15": [8.0, 0.51, 7.07], "Al16": [7.97, 5.59, 5.41], "Al17": [8.32, 9.63, 1.28], "Al18": [0.63, 9.84, 2.33], "Al19": [9.01, 6.24, 8.34], "Al20": [2.17, 10.35, 8.19], "Al21": [5.87, 0.84, 5.16], "Al22": [10.29, 8.22, 10.36], "Al23": [2.81, 4.69, 3.76], "Al24": [1.4, 5.69, 9.27], "Al25": [7.61, 2.98, 6.95], "Al26": [4.69, 9.55, 8.3], "Al27": [9.5, 5.53, 0.59], "Al28": [3.67, 4.59, 6.86], "Al29": [9.61, 3.19, 1.52], "Al30": [6.46, 1.45, 2.33], "Al31": [1.29, 6.65, 1.68], "Al32": [5.45, 3.51, 4.5], "Al33": [6.77, 8.62, 6.18], "Al34": [7.8, 8.93, 8.92], "Al35": [0.27, 1.67, 6.6], "Al36": [8.44, 10.18, 4.32], "Al37": [1.11, 10.14, 5.19], "Al38": [8.29, 2.49, 4.54], "Al39": [2.15, 4.25, 1.29], "Al40": [4.29, 5.2, 9.83], "Al41": [3.2, 1.28, 3.08], "Al42": [3.3, 7.14, 7.7], "Al43": [6.4, 7.1, 0.09], "Al44": [0.46, 1.57, 3.57], "Al45": [6.67, 4.56, 1.71], "Al46": [0.76, 0.87, 0.32], "Al47": [4.6, 3.0, 1.59], "Al48": [9.87, 3.48, 9.01], "Al49": [4.78, 6.69, 4.98], "Al50": [6.12, 6.61, 7.74], "Al51": [3.08, 8.1, 10.41], "Al52": [7.17, 4.3, 9.81], "Al53": [3.65, 0.27, 0.32], "N54": [0.52, 8.19, 5.66], "N55": [8.35, 9.56, 6.15], "N56": [5.46, 4.02, 0.19], "N57": [6.38, 1.46, 6.85], "N58": [1.44, 0.96, 2.08], "N59": [7.03, 8.83, 0.12], "N60": [2.55, 4.32, 9.96], "N61": [4.51, 6.86, 0.05], "N62": [4.45, 1.88, 4.63], "N63": [1.21, 5.18, 4.79], "N64": [0.7, 3.12, 7.72], "N65": [4.61, 1.12, 1.71], "N66": [10.1, 2.3, 10.51], "N67": [3.46, 7.63, 5.92], "N68": [1.12, 8.05, 2.85], "N69": [10.17, 9.85, 0.72], "N70": [7.52, 0.82, 0.94], "N71": [9.23, 7.23, 1.07], "N72": [8.23, 4.23, 0.87], "N73": [10.2, 10.42, 3.93], "N74": [2.76, 10.07, 4.18], "N75": [8.03, 3.07, 8.78], "N76": [2.99, 3.21, 2.56], "N77": [7.16, 3.85, 5.32], "N78": [7.3, 1.01, 3.95], "N79": [6.04, 3.28, 2.76], "N80": [4.96, 0.36, 9.4], "N81": [1.91, 5.82, 7.39], "N82": [6.17, 8.52, 7.93], "N83": [3.09, 8.7, 8.66], "N84": [1.46, 1.66, 5.15], "N85": [6.47, 6.35, 1.88], "N86": [8.98, 1.88, 6.21], "N87": [9.02, 6.21, 3.88], "N88": [6.53, 6.78, 5.82], "N89": [3.71, 0.08, 6.93], "N90": [3.1, 9.31, 1.16], "N91": [3.58, 2.82, 7.44], "N92": [2.9, 5.79, 2.19], "N93": [2.22, 0.99, 9.6], "N94": [9.24, 5.37, 6.74], "N95": [5.63, 9.62, 5.1], "N96": [1.43, 7.2, 10.4], "N97": [7.24, 6.08, 9.14], "N98": [9.44, 8.08, 8.59], "N99": [7.76, 8.91, 3.01], "N100": [4.2, 4.88, 5.02], "N101": [8.02, 0.14, 8.86], "N102": [0.66, 10.47, 7.12], "N103": [4.56, 7.74, 3.34], "N104": [0.38, 4.84, 1.72], "N105": [4.53, 5.74, 8.02], "N106": [10.12, 5.24, 9.42], "N107": [9.69, 2.97, 3.39], "Ge108": [10.3, 7.6, 4.13]}}, "gap_in_hse06_ev": 3.39, "gap_in_r2scan_ev": 2.66, "levels": [{"charges": "+1/0", "above_valence_edge_in_hse06_ev": 2.15, "below_conduction_edge_in_hse06_ev": 1.24, "above_valence_edge_in_r2scan_ev": 1.43}, {"charges": "0/−1", "above_valence_edge_in_hse06_ev": 1.31, "below_conduction_edge_in_hse06_ev": 2.08, "above_valence_edge_in_r2scan_ev": 0.75}, {"charges": "+1/−1", "above_valence_edge_in_hse06_ev": 1.73, "below_conduction_edge_in_hse06_ev": 1.66, "above_valence_edge_in_r2scan_ev": 1.09}], "vertical_levels": [{"from_charge": "0", "to_charge": "+1", "above_valence_edge_in_hse06_ev": 0.02, "below_conduction_edge_in_hse06_ev": 3.37}, {"from_charge": "0", "to_charge": "−1", "above_valence_edge_in_hse06_ev": 2.38, "below_conduction_edge_in_hse06_ev": 1.0}, {"from_charge": "−1", "to_charge": "0", "above_valence_edge_in_hse06_ev": 0.41, "below_conduction_edge_in_hse06_ev": 2.97}], "u_by_charge_in_hse06_ev": {"0": -0.84}, "states_in_hse06": [{"charge": "+1", "unpaired_electrons": 0, "lowest_of_the_charges_tried_at_fermi_levels": "below 1.73 eV", "formation_energy_in_r2scan_ev": 1.76, "correction_included_in_hse06_ev": 0.24, "bonds_of_the_added_Ge": "N at 1.80, N at 1.87, N at 1.94, N at 1.97 Å", "other_minima": [{"uncorrected_energy_over_this_in_hse06_ev": 0.36, "unpaired_electrons": 0}], "unpaired_electrons_tried_in_either_method": [0], "starts": {"HSE06": 2, "r²SCAN": 12}, "largest_force_ev_per_angstrom": 0.028, "relaxed_positions_of_atoms_that_moved_over_0.15_angstrom": {"Al37": [1.14, 10.28, 5.13], "Al41": [3.31, 1.09, 3.13], "Al44": [1.01, 2.18, 3.39], "N73": [10.15, 9.84, 3.93], "N76": [2.71, 3.12, 2.69], "N87": [9.08, 6.4, 3.91], "Ge108": [10.3, 7.92, 4.15]}}, {"charge": "0", "unpaired_electrons": 1, "carriers": "on or beside the defect", "formation_energy_in_r2scan_ev": 3.19, "bonds_of_the_added_Ge": "N at 1.82, N at 1.83, N at 1.95 Å", "atoms_with_most_spin": [{"atom": "Ge108", "spin": 0.42}, {"atom": "N54", "spin": 0.15, "from_the_added_atom_angstrom": 1.8, "bonds": "Ge at 1.82, Al at 1.83, Al at 1.88, Al at 2.15 Å"}], "unpaired_electrons_tried_in_either_method": [1], "starts": {"HSE06": 1, "r²SCAN": 15}, "largest_force_ev_per_angstrom": 0.02, "relaxed_positions_of_atoms_that_moved_over_0.15_angstrom": {"Al16": [7.87, 5.47, 5.4], "Al18": [1.15, 9.78, 1.9], "Al37": [1.24, 10.27, 5.27], "Al45": [7.23, 4.73, 2.36], "Al47": [4.72, 3.1, 1.54], "Al52": [7.07, 4.28, 9.98], "N56": [5.31, 3.89, -0.02], "N68": [1.28, 8.1, 2.82], "N71": [9.45, 7.19, 1.2], "N77": [7.06, 3.76, 5.42], "N87": [8.53, 5.59, 3.62], "N90": [2.96, 9.38, 1.17], "Ge108": [10.37, 8.35, 4.01]}}, {"charge": "−1", "unpaired_electrons": 0, "carriers": "on or beside the defect", "lowest_of_the_charges_tried_at_fermi_levels": "above 1.73 eV", "formation_energy_in_r2scan_ev": 3.95, "correction_included_in_hse06_ev": 0.06, "bonds_of_the_added_Ge": "N at 1.87, N at 1.90, N at 2.23, Al at 2.70 Å", "unpaired_electrons_tried_in_either_method": [0, 2], "starts": {"HSE06": 1, "r²SCAN": 18}, "largest_force_ev_per_angstrom": 0.01, "relaxed_positions_of_atoms_that_moved_over_0.15_angstrom": {"Al5": [8.2, 7.15, 2.62], "Al16": [7.86, 5.46, 5.4], "Al18": [0.84, 9.85, 2.23], "Al45": [7.23, 4.74, 2.35], "Al47": [4.72, 3.09, 1.55], "Al52": [7.08, 4.27, 9.98], "N54": [0.66, 8.31, 5.69], "N56": [5.31, 3.87, -0.02], "N68": [1.27, 8.09, 2.87], "N71": [9.4, 7.19, 1.2], "N77": [7.05, 3.75, 5.45], "N87": [8.48, 5.52, 3.62], "Ge108": [10.26, 8.08, 4.09]}}]}